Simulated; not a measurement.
{"material": "amorphous SiO₂/largely crystalline HfO₂ with an oxide layer of 75% Ga and 25% Mo", "family": "dipole layers between amorphous silica and largely crystalline hafnia", "design": {"dopant": "Mo", "codopant": "Ga", "share": 75}, "added_cations_1e14_per_cm2": {"Ga": 5.44, "Mo": 1.81}, "method": "Learned potentials made this structure. NEP89 quenched the two films, and PET-MAD relaxed them, and then, with every mass set to 25 u, melted the middle of the stack at 5000 K, held it at 3200 K for 4.5 ps, cooled it to 1400 K in 9 ps and then to 100 K, and relaxed it. r²SCAN at 500 eV (PAW, Γ point, dipole correction) then relaxed it for up to 12 steps, towards 0.12 eV/Å. Atoms tagged 0 stayed where the potentials put them, and those tagged 2 moved as one body. The undoped stacks' and crystalline oxides' values were calculated beforehand in the DFT code, with the same PAW files. A threshold shift is the vacuum step of a blank, which is the same stack with a layer of HfO₂, less this stack's.", "check_against_measurements": "This method missed its check: for six elements, differences between mean shifts were 0.32 V off, where 0.25 was allowed and predicting no change gives 0.44. That supports a large change's direction, and not its size. The other quantities are unchecked. No measured shift was compared for Ga. No measured shift was compared for Mo.", "limits": "There is no silicon channel, gate metal or fixed charge, and the layer was put at the interface by hand. The potentials have no explicit long-range electrostatics. PET-MAD's energies favour large dipoles more than r²SCAN's do, so it probably exaggerates differences between layers. The slab's free faces can set its gap. The melt's height is fixed by an assumed volume for each oxide, which the added thickness mostly repeats.", "note": "This is one small glass. Its step scatters from glass to glass by 0.6 to 1.2 V, depending on the layer, so only the mean of many is a prediction. A state's shares are as the DFT code divides it among the atoms, and another division would give other shares.", "zero_of_the_shifts": "The blank only adds HfO₂ to HfO₂, which should shift nothing, yet its vacuum step lies 0.26 ± 0.05 V from that of the stack with no layer, for an unknown cause. So the zero of these shifts is unsure by about that much, and those from the blank were mostly more negative than the measured ones.", "threshold_shift_of_all_cells_V": {"mean": 0.204, "standard_error": 0.068, "cells": 126, "mean_from_the_stack_with_no_layer": 0.467}, "r2SCAN": {"vacuum_step_hafnia_less_silica_eV": -2.065, "slab_gap_eV": 2.932, "highest_filled_state_shares": {"O": 0.95, "Si": 0.02, "Hf": 0.03, "Ga": 0.0, "Mo": 0.0}, "lowest_empty_state_shares": {"O": 0.37, "Si": 0.03, "Hf": 0.0, "Ga": 0.0, "Mo": 0.6}, "threshold_shift_V": 0.363, "largest_force_left_eV_per_angstrom": 0.059, "dopants": {"Ga": {"effective_coordination_number": 4.09, "oxygen_bond_angstrom": 1.875, "share_of_its_oxygens_on_Si": 0.32, "share_of_its_oxygens_on_Hf": 0.68}, "Mo": {"effective_coordination_number": 4.18, "oxygen_bond_angstrom": 1.813, "share_of_its_oxygens_on_Si": 0.4, "share_of_its_oxygens_on_Hf": 0.2}}, "Si_O_Si_bridges": 39, "oxygens_on_one_Si": 19, "O_O_bonds": 0}, "structure_from_the_learned_potentials": {"cell_angstrom": [10.5, 10.5, 29.0], "elements": "O O O O O Si Si Si Si O Si Si O O O O O O O O Si Si O O Si Si O O O O Si O O Si Si O O Si O O Si Si Si Si O Si O O O O O O Si Si O O O Si O O O O O Si O O O O O Si O O Hf O Hf Hf Hf Hf O O O O O O O O O O O Hf O O O O O O O O O O O O O O Hf Hf Hf O O O O O Hf Hf Hf O O O O O Hf Hf Hf Hf Hf Hf O Hf O Hf Hf O O O O O Hf Hf O O Hf O O O Ga Ga O Mo O Ga O O O Ga Mo O O O O O O O O O Ga O Ga", "tags": "01101001111001001110010101100011110000111111101110000111000000000011100122111121112121122122212112121221121221212121121212212222112211112122211211111111111111111111111", "positions_angstrom": [[1.5, 6.109, 8.535], [1.96, 4.497, 15.575], [2.547, 2.145, 15.515], [9.453, 1.032, 5.208], [9.988, 8.227, 12.296], [4.208, 8.184, 6.213], [9.647, 2.476, 6.003], [9.47, 6.862, 11.554], [1.052, 8.694, 12.065], [4.088, 10.147, 10.88], [8.275, 4.306, 9.298], [3.072, 6.487, 8.401], [7.533, 4.379, 7.904], [10.325, 5.499, 11.883], [8.498, 3.562, 5.589], [2.8, 2.696, 7.527], [2.37, 1.455, 9.915], [0.741, 3.717, 13.574], [4.025, 7.788, 12.837], [9.347, 2.106, 7.566], [7.524, 4.675, 6.318], [0.933, 5.239, 13.066], [7.769, 8.031, 7.646], [2.989, 0.805, 17.831], [6.704, 9.218, 7.676], [10.422, 6.356, 8.738], [7.956, 6.704, 12.133], [3.265, 4.152, 5.442], [8.193, 6.123, 5.933], [9.105, 8.671, 5.406], [1.126, 3.097, 15.079], [8.411, 1.413, 12.17], [9.029, 0.49, 9.73], [8.002, 1.396, 10.618], [9.963, 10.041, 5.719], [0.976, 9.902, 5.2], [5.645, 8.907, 6.491], [2.952, 1.328, 8.391], [6.454, 0.906, 10.466], [3.368, 6.631, 16.077], [6.942, 5.458, 11.785], [2.656, 0.419, 11.168], [2.026, 5.848, 16.393], [7.006, 2.809, 16.168], [9.792, 7.185, 9.989], [2.338, 2.895, 5.97], [0.677, 6.475, 14.058], [3.73, 6.641, 9.89], [10.297, 3.16, 16.032], [3.351, 7.867, 7.566], [0.69, 3.065, 5.838], [9.98, 10.101, 7.341], [4.397, 5.188, 6.081], [5.265, 10.496, 9.82], [5.924, 9.188, 9.119], [6.837, 9.293, 13.941], [5.934, 4.643, 5.878], [2.359, 10.478, 5.815], [3.961, 5.355, 7.649], [3.424, 9.337, 5.393], [2.252, 0.192, 7.447], [2.692, 1.472, 5.22], [4.458, 0.77, 8.655], [8.807, 7.499, 6.54], [10.143, 7.243, 7.403], [4.354, 6.725, 5.466], [1.355, 9.931, 11.089], [9.759, 4.879, 8.934], [8.224, 2.875, 10.003], [9.003, 0.622, 8.123], [7.481, 0.161, 7.693], [2.757, 0.929, 12.688], [4.025, 5.019, 23.372], [5.175, 3.268, 23.796], [0.356, 6.853, 18.611], [8.167, 5.122, 19.628], [10.49, 8.123, 15.034], [9.588, 1.287, 15.977], [10.425, 3.278, 23.8], [0.502, 1.382, 14.572], [4.304, 6.258, 19.47], [6.706, 3.424, 20.174], [2.733, 3.275, 23.747], [7.837, 2.064, 17.406], [5.496, 5.019, 21.982], [9.398, 6.846, 20.038], [1.078, 9.647, 16.001], [5.495, 8.521, 21.98], [10.422, 10.276, 23.795], [0.053, 1.803, 19.641], [7.98, 10.275, 23.746], [8.022, 8.525, 21.788], [5.496, 1.522, 21.977], [7.218, 4.199, 12.747], [2.731, 10.272, 23.743], [1.885, 5.383, 17.997], [7.79, 1.923, 14.923], [2.775, 1.527, 21.788], [0.137, 1.167, 17.736], [2.773, 8.526, 21.783], [9.071, 9.72, 15.482], [5.172, 10.271, 23.793], [5.17, 6.769, 23.795], [7.518, 4.264, 15.718], [3.408, 8.052, 19.792], [1.361, 10.277, 22.27], [7.438, 1.716, 19.475], [8.024, 5.023, 21.791], [10.421, 6.774, 23.796], [3.713, 3.214, 18.622], [7.979, 6.778, 23.746], [1.342, 9.107, 13.615], [6.614, 3.271, 22.271], [1.35, 10.002, 17.913], [1.364, 3.278, 22.272], [1.532, 0.225, 19.99], [4.781, 8.368, 18.067], [8.025, 1.527, 21.789], [9.148, 0.373, 19.736], [7.982, 3.275, 23.747], [2.905, 4.776, 19.59], [4.023, 8.52, 23.369], [9.274, 8.524, 23.374], [3.585, 1.234, 19.716], [6.61, 6.771, 22.271], [9.277, 5.024, 23.375], [2.729, 6.776, 23.739], [4.028, 1.521, 23.371], [1.722, 6.647, 20.2], [2.312, 0.233, 14.514], [6.612, 10.272, 22.27], [0.245, 8.526, 21.984], [6.844, 6.734, 20.232], [6.902, 5.506, 17.986], [2.178, 8.241, 18.316], [8.608, 7.26, 15.595], [9.277, 1.526, 23.375], [8.55, 8.809, 19.752], [0.247, 1.53, 21.984], [2.774, 5.021, 21.786], [1.359, 6.775, 22.267], [0.744, 6.916, 16.498], [9.14, 3.17, 19.619], [0.245, 5.025, 21.982], [5.882, 9.893, 18.414], [5.998, 6.962, 18.576], [3.747, 9.701, 15.375], [7.255, 8.907, 15.515], [2.538, 5.262, 12.543], [4.293, 8.164, 16.112], [10.193, 8.78, 18.468], [6.044, 7.538, 15.87], [6.863, 10.176, 20.12], [7.884, 2.68, 13.279], [3.6, 6.564, 11.772], [9.431, 5.496, 17.947], [7.33, 8.434, 18.25], [5.499, 1.236, 18.759], [6.46, 10.16, 16.547], [5.345, 5.778, 11.854], [1.546, 3.198, 20.166], [5.424, 2.613, 16.167], [7.369, 5.235, 10.245], [1.889, 7.453, 11.476], [8.161, 5.713, 16.561], [4.158, 9.907, 20.019], [3.811, 2.324, 16.918]]}, "structure_after_r2SCAN": {"cell_angstrom": [10.5, 10.5, 29.0], "elements": "O O O O O Si Si Si Si O Si Si O O O O O O O O Si Si O O Si Si O O O O Si O O Si Si O O Si O O Si Si Si Si O Si O O O O O O Si Si O O O Si O O O O O Si O O O O O Si O O Hf O Hf Hf Hf Hf O O O O O O O O O O O Hf O O O O O O O O O O O O O O Hf Hf Hf O O O O O Hf Hf Hf O O O O O Hf Hf Hf Hf Hf Hf O Hf O Hf Hf O O O O O Hf Hf O O Hf O O O Ga Ga O Mo O Ga O O O Ga Mo O O O O O O O O O Ga O Ga", "tags": "01101001111001001110010101100011110000111111101110000111000000000011100122111121112121122122212112121221121221212121121212212222112211112122211211111111111111111111111", "positions_angstrom": [[1.5, 6.109, 8.535], [2.344, 4.808, 15.741], [2.909, 2.446, 15.583], [9.453, 1.032, 5.208], [10.134, 8.396, 12.335], [4.208, 8.184, 6.213], [9.647, 2.476, 6.003], [9.652, 7.003, 11.618], [1.181, 8.904, 12.158], [4.128, 10.241, 10.907], [8.276, 4.36, 9.302], [3.072, 6.487, 8.401], [7.533, 4.379, 7.904], [10.565, 5.704, 12.021], [8.498, 3.562, 5.589], [2.8, 2.696, 7.527], [2.427, 1.565, 9.917], [1.056, 4.024, 13.748], [4.295, 8.089, 12.723], [9.347, 2.106, 7.566], [7.524, 4.675, 6.318], [1.193, 5.533, 13.193], [7.769, 8.031, 7.646], [3.395, 1.184, 17.929], [6.704, 9.218, 7.676], [10.439, 6.396, 8.757], [8.133, 6.784, 12.15], [3.265, 4.152, 5.442], [8.193, 6.123, 5.933], [9.105, 8.671, 5.406], [1.492, 3.416, 15.223], [8.403, 1.474, 12.182], [9.042, 0.536, 9.735], [8.015, 1.449, 10.614], [9.963, 10.041, 5.719], [0.976, 9.902, 5.2], [5.645, 8.907, 6.491], [2.952, 1.328, 8.391], [6.478, 0.951, 10.439], [3.763, 6.964, 16.174], [7.074, 5.584, 11.802], [2.747, 0.588, 11.199], [2.429, 6.181, 16.519], [7.36, 3.182, 16.251], [9.913, 7.254, 10.032], [2.338, 2.895, 5.97], [0.928, 6.771, 14.184], [3.734, 6.682, 9.889], [10.69, 3.493, 16.216], [3.351, 7.867, 7.566], [0.69, 3.065, 5.838], [9.98, 10.101, 7.341], [4.397, 5.188, 6.081], [5.291, 10.528, 9.814], [5.932, 9.201, 9.129], [7.218, 9.693, 14.134], [5.934, 4.643, 5.878], [2.359, 10.478, 5.815], [3.961, 5.355, 7.649], [3.424, 9.337, 5.393], [2.252, 0.192, 7.447], [2.692, 1.472, 5.22], [4.458, 0.77, 8.655], [8.807, 7.499, 6.54], [10.143, 7.243, 7.403], [4.354, 6.725, 5.466], [1.412, 10.154, 11.188], [9.756, 4.934, 8.962], [8.232, 2.937, 10.029], [9.003, 0.622, 8.123], [7.481, 0.161, 7.693], [2.932, 1.162, 12.693], [4.486, 5.429, 23.5], [5.636, 3.678, 23.925], [0.783, 7.243, 18.743], [8.598, 5.518, 19.756], [10.823, 8.424, 15.198], [9.914, 1.664, 16.128], [10.886, 3.688, 23.929], [0.822, 1.694, 14.72], [4.732, 6.644, 19.593], [7.146, 3.831, 20.305], [3.194, 3.686, 23.876], [8.198, 2.446, 17.499], [5.956, 5.43, 22.111], [9.837, 7.238, 20.172], [1.46, 9.96, 16.113], [5.955, 8.931, 22.108], [10.882, 10.687, 23.924], [0.47, 2.185, 19.764], [8.441, 10.685, 23.874], [8.483, 8.935, 21.917], [5.957, 1.933, 22.106], [7.326, 4.321, 12.777], [3.191, 10.683, 23.871], [2.31, 5.769, 18.135], [8.126, 2.278, 15.01], [3.235, 1.938, 21.916], [0.505, 1.506, 17.871], [3.233, 8.937, 21.912], [9.425, 10.073, 15.703], [5.633, 10.682, 23.921], [5.631, 7.18, 23.924], [7.883, 4.638, 15.843], [3.822, 8.436, 19.9], [1.821, 10.688, 22.398], [7.852, 2.117, 19.592], [8.484, 5.434, 21.919], [10.882, 7.184, 23.925], [4.106, 3.602, 18.702], [8.439, 7.188, 23.874], [1.497, 9.403, 13.69], [7.075, 3.682, 22.399], [1.748, 10.378, 17.998], [1.825, 3.688, 22.4], [1.975, 0.636, 20.102], [5.166, 8.743, 18.189], [8.486, 1.937, 21.918], [9.57, 0.762, 19.89], [8.443, 3.685, 23.876], [3.339, 5.16, 19.709], [4.484, 8.931, 23.497], [9.734, 8.935, 23.502], [3.982, 1.64, 19.817], [7.071, 7.182, 22.4], [9.737, 5.434, 23.503], [3.19, 7.187, 23.867], [4.489, 1.931, 23.5], [2.16, 7.04, 20.331], [2.585, 0.522, 14.553], [7.072, 10.683, 22.399], [0.706, 8.937, 22.112], [7.284, 7.165, 20.352], [7.32, 5.887, 18.133], [2.582, 8.626, 18.441], [8.965, 7.623, 15.77], [9.738, 1.937, 23.503], [8.963, 9.188, 19.866], [0.707, 1.94, 22.113], [3.235, 5.432, 21.914], [1.82, 7.186, 22.396], [1.157, 7.257, 16.627], [9.562, 3.557, 19.71], [0.705, 5.436, 22.11], [6.238, 10.291, 18.591], [6.414, 7.357, 18.687], [4.058, 9.999, 15.398], [7.612, 9.302, 15.712], [2.784, 5.547, 12.682], [4.657, 8.52, 16.212], [10.608, 9.165, 18.6], [6.416, 7.911, 16.035], [7.289, 10.576, 20.249], [8.002, 2.791, 13.273], [3.787, 6.801, 11.775], [9.855, 5.877, 18.082], [7.735, 8.834, 18.369], [5.911, 1.658, 18.919], [6.777, 10.554, 16.718], [5.493, 5.955, 11.873], [1.987, 3.589, 20.296], [5.778, 2.986, 16.247], [7.416, 5.324, 10.25], [2.054, 7.697, 11.57], [8.565, 6.058, 16.7], [4.586, 10.303, 20.094], [4.167, 2.683, 16.983]]}, "run_times": ["melt and quench of 2 cells with the learned potential PET-MAD, 64 runs (167 atoms): 2,276 to 6,122 s each on 4 vCPUs (AMD EPYC, Intel Xeon).", "r²SCAN relaxation, 128 runs (167 atoms): 87 to 890 s each on 16 vCPUs (AMD EPYC, Intel Xeon).", "HSE06 single point, 4 runs (167 atoms): 673 to 1,024 s each on 16 vCPUs (AMD EPYC, Intel Xeon)."]}